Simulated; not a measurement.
{"series": "GaN with n B on cation sites, in a cell of 48 formula units, as a film at 0% strain", "what_changes": "the number n", "about": "These values are gathered from the members' own records, and the series may have further members that aren't given here. A pair of members is compared in the methods that have both. The methods disagree on it if two put it in opposite orders, each by more than any stated margin, and it's otherwise too close to tell if one is within that margin. Signs are counted likewise. A percentage is null where the mean size is within the margin. Agreement between methods doesn't show that they're right.", "quantities": [{"quantity": "the wurtzite phase's gap, in eV", "methods_and_checks": ["DFT, from structures that the learned potential PET-MAD proposed. Each semilocal functional has its own relaxations, and any other method is a single point on those of r²SCAN+rVV10. A film is a bulk cell, strained from its own composition's stress-free wurtzite phase. The gap counts a defect's level. The nearest checks against measurements follow. The HSE06 gap, against AlScN, AlBN, AlYN and ZnMgO films: 12% off on 13 values (mark 10%); the changes are 39% off; 7 of 8 go the right way. This missed our marks."], "members": [{"member": "n = 0 (Ga48N48)", "r²SCAN+rVV10": 2.37, "r²SCAN": 2.36, "PBEsol": 1.89, "LDA": 2.13, "HSE06": 3.26, "G₀W₀@r²SCAN": 3.6}, {"member": "n = 2 (Ga46B2N48)", "r²SCAN+rVV10": 2.47, "r²SCAN": 2.47, "PBEsol": 1.99, "LDA": 2.23, "HSE06": 3.37}, {"member": "n = 4 (Ga44B4N48)", "r²SCAN+rVV10": 2.58, "r²SCAN": 2.58, "PBEsol": 2.1, "LDA": 2.34, "HSE06": 3.49}, {"member": "n = 8 (Ga40B8N48)", "r²SCAN+rVV10": 2.68, "r²SCAN": 2.61, "PBEsol": 2.29, "LDA": 2.58, "HSE06": 3.56}], "agreement": {"margin": 0.03, "all methods": {"on_each_member's_sign": {"agree": 4, "disagree": 0}, "on_each_pair's_order": {"agree": 5, "disagree": 0, "too_close_to_tell": 1}}, "r²SCAN against r²SCAN+rVV10": {"on_each_member's_sign": {"agree": 4, "disagree": 0}, "on_each_pair's_order": {"agree": 5, "disagree": 0, "too_close_to_tell": 1}, "mean_difference": -0.02, "mean_absolute_difference_as_percent_of_the_mean_size": 0.8, "mean_absolute_difference_in_changes_between_members_as_percent_of_their_mean_size": 21.2}, "PBEsol against r²SCAN+rVV10": {"on_each_member's_sign": {"agree": 4, "disagree": 0}, "on_each_pair's_order": {"agree": 6, "disagree": 0}, "mean_difference": -0.458, "mean_absolute_difference_as_percent_of_the_mean_size": 18.1, "mean_absolute_difference_in_changes_between_members_as_percent_of_their_mean_size": 26.0}, "LDA against r²SCAN+rVV10": {"on_each_member's_sign": {"agree": 4, "disagree": 0}, "on_each_pair's_order": {"agree": 6, "disagree": 0}, "mean_difference": -0.205, "mean_absolute_difference_as_percent_of_the_mean_size": 8.1, "mean_absolute_difference_in_changes_between_members_as_percent_of_their_mean_size": 40.4}, "HSE06 against r²SCAN+rVV10": {"on_each_member's_sign": {"agree": 4, "disagree": 0}, "on_each_pair's_order": {"agree": 6, "disagree": 0}, "mean_difference": 0.895, "mean_absolute_difference_as_percent_of_the_mean_size": 35.4, "mean_absolute_difference_in_changes_between_members_as_percent_of_their_mean_size": 9.6}}}, {"quantity": "the barrier to uniform reversal by the layered hexagonal structure, in meV per formula unit", "methods_and_checks": ["DFT, from structures that the learned potential PET-MAD proposed. Each semilocal functional has its own relaxations, and any other method is a single point on those of r²SCAN+rVV10. A film is a bulk cell, strained from its own composition's stress-free wurtzite phase. A barrier is its top over the starting state, so it leaves out the larger climb from any lower structure on the way. Barriers have no measured values. The nearest checks against measurements follow, for r²SCAN+rVV10. The steepest slope of a uniform reversal's energy against its polarisation, in stress-free cells, against alloy films' coercive fields: 4.0 times as large on 9 values (mark 50%). This missed our marks. In clamped AlScN it's 6 times. Films switch by nuclei and moving walls. That slope's relative changes, against those of coercive fields: the changes are 39% off; 12 of 14 go the right way. This met our marks."], "members": [{"member": "n = 0 (Ga48N48)", "r²SCAN+rVV10": 586.3, "r²SCAN": 577.3, "PBEsol": 559.0, "LDA": 587.4, "HSE06": 584.1, "RPA@r²SCAN": 597.7}, {"member": "n = 2 (Ga46B2N48)", "r²SCAN+rVV10": 538.9, "r²SCAN": 526.1, "PBEsol": 517.1, "LDA": 546.0, "HSE06": 532.8}, {"member": "n = 4 (Ga44B4N48)", "r²SCAN+rVV10": 485.1, "r²SCAN": 470.6, "PBEsol": 469.1, "LDA": 497.8, "HSE06": 476.8}, {"member": "n = 8 (Ga40B8N48)", "r²SCAN+rVV10": 416.0, "r²SCAN": 397.0, "PBEsol": 410.0, "LDA": 437.0, "HSE06": 402.0}], "agreement": {"margin": 2.0, "all methods": {"on_each_member's_sign": {"agree": 4, "disagree": 0}, "on_each_pair's_order": {"agree": 6, "disagree": 0}}, "r²SCAN against r²SCAN+rVV10": {"on_each_member's_sign": {"agree": 4, "disagree": 0}, "on_each_pair's_order": {"agree": 6, "disagree": 0}, "mean_difference": -13.8, "mean_absolute_difference_as_percent_of_the_mean_size": 2.7, "mean_absolute_difference_in_changes_between_members_as_percent_of_their_mean_size": 5.6}, "PBEsol against r²SCAN+rVV10": {"on_each_member's_sign": {"agree": 4, "disagree": 0}, "on_each_pair's_order": {"agree": 6, "disagree": 0}, "mean_difference": -17.8, "mean_absolute_difference_as_percent_of_the_mean_size": 3.5, "mean_absolute_difference_in_changes_between_members_as_percent_of_their_mean_size": 12.3}, "LDA against r²SCAN+rVV10": {"on_each_member's_sign": {"agree": 4, "disagree": 0}, "on_each_pair's_order": {"agree": 6, "disagree": 0}, "mean_difference": 10.5, "mean_absolute_difference_as_percent_of_the_mean_size": 2.1, "mean_absolute_difference_in_changes_between_members_as_percent_of_their_mean_size": 11.6}, "HSE06 against r²SCAN+rVV10": {"on_each_member's_sign": {"agree": 4, "disagree": 0}, "on_each_pair's_order": {"agree": 6, "disagree": 0}, "mean_difference": -7.65, "mean_absolute_difference_as_percent_of_the_mean_size": 1.5, "mean_absolute_difference_in_changes_between_members_as_percent_of_their_mean_size": 6.7}}}, {"quantity": "the barrier on the lowest free path found, in meV per formula unit", "methods_and_checks": ["DFT, from structures that the learned potential PET-MAD proposed. Each semilocal functional has its own relaxations, and any other method is a single point on those of r²SCAN+rVV10. A film is a bulk cell, strained from its own composition's stress-free wurtzite phase. A barrier is its top over the starting state, so it leaves out the larger climb from any lower structure on the way. On a free path the rows of atoms needn't reverse in step, so its barrier depends on the cell's size. The main method is r²SCAN+rVV10. The other methods have only the saddle that is highest in the main one. Barriers have no measured values. The nearest checks against measurements follow, for r²SCAN+rVV10. The steepest slope of a uniform reversal's energy against its polarisation, in stress-free cells, against alloy films' coercive fields: 4.0 times as large on 9 values (mark 50%). This missed our marks. In clamped AlScN it's 6 times. Films switch by nuclei and moving walls. That slope's relative changes, against those of coercive fields: the changes are 39% off; 12 of 14 go the right way. This met our marks."], "members": [{"member": "n = 0 (Ga48N48)", "r²SCAN+rVV10": 128.0, "r²SCAN": 121.4, "PBEsol": 120.1, "LDA": 128.4, "HSE06": 119.5}, {"member": "n = 2 (Ga46B2N48)", "r²SCAN+rVV10": 115.8, "r²SCAN": 109.5, "PBEsol": 108.4, "LDA": 116.3, "HSE06": 107.1}, {"member": "n = 4 (Ga44B4N48)", "r²SCAN+rVV10": 117.4, "r²SCAN": 110.2, "PBEsol": 110.6, "LDA": 119.2, "HSE06": 107.0}, {"member": "n = 8 (Ga40B8N48)", "r²SCAN+rVV10": 111.6, "r²SCAN": 104.2, "PBEsol": 108.3, "LDA": 117.2, "HSE06": 102.0}], "agreement": {"margin": 2.0, "all methods": {"on_each_member's_sign": {"agree": 4, "disagree": 0}, "on_each_pair's_order": {"agree": 3, "disagree": 0, "too_close_to_tell": 3}}, "r²SCAN against r²SCAN+rVV10": {"on_each_member's_sign": {"agree": 4, "disagree": 0}, "on_each_pair's_order": {"agree": 5, "disagree": 0, "too_close_to_tell": 1}, "mean_difference": -6.87, "mean_absolute_difference_as_percent_of_the_mean_size": 5.8, "mean_absolute_difference_in_changes_between_members_as_percent_of_their_mean_size": 7.7}, "PBEsol against r²SCAN+rVV10": {"on_each_member's_sign": {"agree": 4, "disagree": 0}, "on_each_pair's_order": {"agree": 4, "disagree": 0, "too_close_to_tell": 2}, "mean_difference": -6.35, "mean_absolute_difference_as_percent_of_the_mean_size": 5.4, "mean_absolute_difference_in_changes_between_members_as_percent_of_their_mean_size": 28.3}, "LDA against r²SCAN+rVV10": {"on_each_member's_sign": {"agree": 4, "disagree": 0}, "on_each_pair's_order": {"agree": 3, "disagree": 0, "too_close_to_tell": 3}, "mean_difference": 2.08, "mean_absolute_difference_as_percent_of_the_mean_size": 1.8, "mean_absolute_difference_in_changes_between_members_as_percent_of_their_mean_size": 33.3}, "HSE06 against r²SCAN+rVV10": {"on_each_member's_sign": {"agree": 4, "disagree": 0}, "on_each_pair's_order": {"agree": 5, "disagree": 0, "too_close_to_tell": 1}, "mean_difference": -9.3, "mean_absolute_difference_as_percent_of_the_mean_size": 7.9, "mean_absolute_difference_in_changes_between_members_as_percent_of_their_mean_size": 13.0}}}, {"quantity": "the polarisation that reverses by the layered hexagonal structure, in μC/cm²", "methods_and_checks": ["DFT, from structures that the learned potential PET-MAD proposed. Each semilocal functional has its own relaxations, and any other method is a single point on those of r²SCAN+rVV10. A film is a bulk cell, strained from its own composition's stress-free wurtzite phase. The nearest checks against measurements follow, for r²SCAN+rVV10. The polarisation, against the remanent one of AlScN, AlBN, AlYN, AlGdN, GaScN and ZnMgO films: 7% off on 15 values (mark 10%); the changes are 37% off; 6 of 6 go the right way. This met our marks."], "members": [{"member": "n = 0 (Ga48N48)", "r²SCAN+rVV10": 134.2, "r²SCAN": 133.6, "PBEsol": 133.6, "LDA": 136.6}, {"member": "n = 2 (Ga46B2N48)", "r²SCAN+rVV10": 136.5, "r²SCAN": 135.9, "PBEsol": 136.1, "LDA": 139.0}, {"member": "n = 4 (Ga44B4N48)", "r²SCAN+rVV10": 138.3, "r²SCAN": 137.6, "PBEsol": 137.9, "LDA": 140.8}, {"member": "n = 8 (Ga40B8N48)", "r²SCAN+rVV10": 142.1, "r²SCAN": 141.3, "PBEsol": 142.2, "LDA": 145.6}], "agreement": {"margin": 0.3, "all methods": {"on_each_member's_sign": {"agree": 4, "disagree": 0}, "on_each_pair's_order": {"agree": 6, "disagree": 0}}, "r²SCAN against r²SCAN+rVV10": {"on_each_member's_sign": {"agree": 4, "disagree": 0}, "on_each_pair's_order": {"agree": 6, "disagree": 0}, "mean_difference": -0.675, "mean_absolute_difference_as_percent_of_the_mean_size": 0.5, "mean_absolute_difference_in_changes_between_members_as_percent_of_their_mean_size": 2.7}, "PBEsol against r²SCAN+rVV10": {"on_each_member's_sign": {"agree": 4, "disagree": 0}, "on_each_pair's_order": {"agree": 6, "disagree": 0}, "mean_difference": -0.325, "mean_absolute_difference_as_percent_of_the_mean_size": 0.3, "mean_absolute_difference_in_changes_between_members_as_percent_of_their_mean_size": 8.2}, "LDA against r²SCAN+rVV10": {"on_each_member's_sign": {"agree": 4, "disagree": 0}, "on_each_pair's_order": {"agree": 6, "disagree": 0}, "mean_difference": 2.73, "mean_absolute_difference_as_percent_of_the_mean_size": 2.0, "mean_absolute_difference_in_changes_between_members_as_percent_of_their_mean_size": 12.9}}}]}